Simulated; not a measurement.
{"material": "amorphous As₂₅In₅Se₇₀", "family": "selector and phase-change alloys", "design": {"base": "Se", "second": "As", "second_percent": 25, "third": "In", "third_percent": 5, "fourth": null, "fourth_percent": 0}, "nominal_atomic_percent": {"As": 25.0, "In": 5.0, "Se": 70.0}, "method": "One cell of this glass, which learned potentials quenched from the melt and DFT then relaxed. One cell's values scatter about the glass's. The melts were cooled under a load, which was chosen to bring six trial glasses near their measured densities. So fast a quench leaves more disorder than a real glass has, and the composition may really crystallise or unmix. VASP then calculated the cells in r²SCAN+rVV10 at one k-point, without spin. A cell counts as relaxed if no force is over 0.15 eV/Å. A learned potential proposes how the ions follow a strain or a field, and directions in which it slides are pinned. That can leave one cell's modulus a fifth too high. The moduli are Voigt's averages, an upper bound. Neighbours are counted within 0.4 Å of the sum of their covalent radii but not across four-membered rings, and their means are over the atoms. The mean bond length averages each kind of bond's median. The formation energy is from the elements' crystals and molecules, whose runs had their own cutoff and k-meshes, with no correction. The electrons' responses are plain r²SCAN's. The spectrum is of independent electrons on a finer mesh, with the empty bands raised by HSE06's shift. Tauc's line is fitted where α is 100,000 to 400,000 per cm. The index is at 1550 nm, from that spectrum alone. The index leaves out the defects' absorption, below the Tauc gap or under 0.25 eV in r²SCAN. A nearly gapless cell's index can be a fifth from the others'.", "check_against_measurements": {"summary": "Against measurements on chalcogenide films and glasses, this method's mean error, and its root-mean-square error in a change, were: density 3% low and 4% (32 cases, and 1 with no value); Young's modulus 14% low and 20% (32 cases); index 7% high and 11% (18 cases); dielectric constant κ 4% high and 24% (8 cases, and 2 with no value); Tauc gap 22% low and 29% (27 cases). Over amorphous materials of all sorts, they were 1% high and 2% for 50 bond lengths, and 1% high and 13% for 53 coordination numbers. Between like materials the Tauc gap did no better than predicting no change. There were too few cases to judge dielectric constant κ. No formation energy or thermal conductivity was compared.", "properties": {"density": {"bar": "met", "least_change_taken_as_resolved": "10%"}, "Young's modulus": {"bar": "missed, with an error in a change of 20%, against a bar of 13% and 44% for predicting no change", "least_change_taken_as_resolved": "22%"}, "refractive index": {"bar": "missed, with an error in a change of 11%, against a bar of 3.5% and 22% for predicting no change", "least_change_taken_as_resolved": "13%"}, "mean bond length": {"bar": "missed, with an error in a change of 2.7% among films, against a bar of 2% and 22% for predicting no change", "least_change_taken_as_resolved": "4%"}, "mean coordination number": {"bar": "missed, with an error in a change of 13% (15% among films), against a bar of 10% and 69% for predicting no change", "least_change_taken_as_resolved": "17%"}}, "failed": {"Tauc gap, between like materials": "an error in a change of 29%, against a bar of 9% and 24% for predicting no change"}}, "atoms_in_the_cell": {"As": 25, "In": 5, "Se": 70}, "density_g_per_cm3": 4.553, "youngs_modulus_gpa": 17.944, "mean_coordination": 2.44, "mean_bond_length_angstrom": 2.451, "formation_energy_ev_per_atom": -0.06, "bulk_modulus_gpa": 13.66, "shear_modulus_gpa": 7.004, "failures": [], "structure_from_the_learned_potential": {"cubic_cell_side_angstrom": 14.215, "positions_angstrom": {"As": [[3.055, 3.76, 9.765], [3.411, 13.115, 4.558], [13.908, 2.738, 9.531], [1.656, 9.368, 9.247], [9.134, 6.405, 10.468], [11.608, 6.488, 0.671], [8.576, 5.091, 0.619], [7.863, 10.036, 4.839], [0.289, 5.371, 3.217], [3.281, 1.046, 12.236], [13.912, 11.652, 0.857], [11.951, 4.282, 9.348], [8.734, 14.157, 13.393], [6.401, 12.743, 9.602], [6.306, 4.777, 9.882], [1.411, 0.01, 7.226], [6.455, 6.873, 12.711], [2.999, 1.935, 2.495], [9.524, 2.26, 5.883], [0.05, 9.333, 13.064], [11.843, 13.913, 5.005], [12.146, 14.001, 12.867], [6.648, 1.678, 8.867], [2.201, 6.296, 11.693], [9.246, 11.508, 7.843]], "In": [[13.117, 11.689, 7.39], [2.425, 7.64, 5.96], [10.554, 10.813, 0.106], [13.625, 8.845, 3.023], [10.82, 3.256, 12.807]], "Se": [[4.292, 0.197, 1.523], [7.607, 10.714, 9.619], [4.845, 3.498, 2.26], [7.032, 6.952, 9.27], [8.196, 3.74, 12.896], [3.022, 6.866, 13.945], [11.202, 11.67, 5.473], [8.922, 9.274, 6.844], [6.63, 7.948, 4.723], [1.045, 10.793, 2.651], [3.128, 7.673, 8.477], [8.531, 9.672, 1.289], [11.047, 8.98, 3.263], [11.155, 7.233, 7.606], [0.256, 13.222, 9.038], [7.914, 13.221, 1.304], [9.67, 12.286, 12.318], [0.523, 9.6, 7.174], [8.155, 3.538, 8.878], [4.698, 4.359, 8.108], [1.279, 4.138, 8.224], [6.468, 6.242, 0.841], [13.094, 6.039, 8.19], [0.944, 13.742, 0.92], [0.279, 13.151, 5.415], [6.342, 11.494, 6.032], [5.712, 9.18, 12.686], [3.41, 9.695, 4.692], [8.725, 7.665, 12.503], [8.283, 0.065, 9.585], [3.552, 9.095, 13.751], [7.9, 3.908, 4.666], [6.936, 11.218, 0.525], [5.891, 12.953, 12.022], [5.705, 1.058, 12.248], [2.521, 11.836, 11.7], [6.777, 0.877, 6.549], [14.162, 7.054, 4.942], [11.834, 12.217, 1.869], [2.972, 1.344, 9.842], [13.359, 2.077, 7.263], [3.513, 5.426, 5.033], [3.317, 3.287, 13.227], [0.015, 0.964, 13.479], [3.377, 11.176, 9.59], [2.666, 5.779, 2.881], [4.975, 8.712, 3.264], [9.513, 0.568, 4.232], [5.97, 2.652, 5.253], [11.613, 1.312, 11.103], [11.504, 0.599, 7.296], [10.853, 6.655, 2.983], [11.181, 11.242, 9.195], [13.902, 7.246, 0.94], [0.16, 7.482, 11.42], [0.249, 11.328, 11.553], [11.936, 9.363, 12.623], [6.343, 1.65, 1.88], [10.486, 8.223, 9.626], [5.806, 12.793, 4.146], [1.235, 4.241, 12.613], [11.175, 3.906, 5.147], [3.262, 1.302, 4.866], [8.4, 3.168, 2.234], [10.715, 0.922, 0.287], [12.691, 2.59, 3.91], [0.543, 3.409, 4.629], [3.413, 12.725, 6.935], [11.871, 4.143, 0.901], [11.962, 5.239, 11.535]]}}, "structure_relaxed_by_dft": {"cubic_cell_side_angstrom": 14.274, "positions_angstrom": {"As": [[2.941, 3.812, 9.903], [3.53, 13.095, 4.576], [13.728, 2.938, 9.702], [1.145, 9.241, 9.059], [9.189, 6.386, 10.436], [11.526, 6.579, 0.667], [8.486, 5.353, 0.748], [8.024, 10.106, 4.72], [0.581, 5.357, 3.189], [3.169, 0.936, 12.334], [0.306, 12.024, 0.664], [11.85, 4.514, 9.228], [8.85, 14.121, 13.596], [6.455, 12.751, 9.824], [6.134, 4.767, 9.969], [1.636, 14.242, 7.025], [6.602, 6.685, 12.568], [2.949, 1.954, 2.566], [9.663, 2.404, 5.931], [0.086, 8.94, 13.312], [11.727, 14.088, 4.839], [12.274, 14.257, 13.128], [6.644, 1.647, 8.915], [2.627, 6.355, 12.367], [9.164, 11.489, 7.866]], "In": [[13.014, 11.841, 7.163], [2.53, 7.511, 5.913], [10.884, 10.665, 14.062], [13.764, 9.208, 2.9], [10.772, 3.42, 12.93]], "Se": [[4.151, 0.063, 1.663], [7.746, 10.761, 9.779], [4.92, 3.334, 2.279], [6.772, 6.974, 9.43], [8.175, 3.672, 13.331], [2.835, 7.524, 0.2], [11.068, 11.839, 5.268], [8.804, 9.284, 6.838], [6.766, 8.027, 4.483], [1.54, 10.791, 2.332], [2.729, 7.544, 8.507], [9.031, 9.565, 1.274], [11.239, 8.831, 3.607], [11.21, 7.464, 7.504], [14.22, 13.587, 9.065], [7.896, 12.983, 1.275], [9.874, 12.373, 12.367], [0.595, 9.988, 6.868], [8.083, 3.547, 9.09], [4.592, 4.167, 8.18], [1.143, 4.132, 8.345], [6.364, 6.518, 0.713], [13.12, 6.278, 8.231], [0.448, 0.041, 1.57], [0.258, 13.311, 5.336], [6.458, 11.49, 5.95], [5.226, 8.595, 11.892], [3.468, 9.65, 4.754], [8.862, 7.583, 12.506], [8.282, 0.039, 9.664], [4.193, 9.389, 13.824], [7.937, 4.044, 4.589], [7.265, 10.885, 0.444], [5.992, 12.908, 12.264], [5.596, 0.939, 12.292], [1.821, 11.622, 11.681], [6.983, 0.938, 6.594], [0.143, 7.174, 4.729], [12.46, 11.565, 1.679], [2.621, 1.424, 10.038], [13.442, 2.001, 7.448], [3.654, 5.256, 5.229], [3.461, 3.073, 13.499], [0.025, 1.244, 13.861], [2.995, 10.694, 9.866], [2.992, 5.599, 2.983], [4.999, 8.807, 3.184], [9.548, 0.819, 4.154], [6.086, 2.64, 5.268], [11.528, 1.447, 11.356], [11.431, 0.683, 7.195], [11.127, 6.561, 3.063], [11.231, 11.284, 9.051], [13.874, 7.353, 0.879], [0.553, 7.306, 11.596], [13.98, 11.886, 10.722], [12.235, 9.265, 12.298], [6.212, 1.362, 1.82], [10.332, 8.305, 9.523], [5.921, 12.883, 4.14], [1.515, 4.409, 13.339], [11.372, 4.026, 5.254], [3.278, 1.238, 4.988], [8.309, 3.397, 2.258], [10.781, 0.807, 0.563], [12.875, 2.716, 3.989], [0.632, 3.557, 4.789], [3.491, 12.705, 7.0], [12.034, 4.26, 0.787], [11.636, 5.468, 11.429]]}}, "run_times": ["melt and quench on a learned NEP in LAMMPS, and an anneal on PET-MAD-S 1.6, 6 runs (100 atoms): 1,077 to 1,416 s each on 4 vCPUs (AMD EPYC).", "r²SCAN+rVV10 relaxation in VASP, 6 runs (100 atoms): 458 to 2,667 s each on 16 vCPUs (AMD EPYC, Intel Xeon).", "r²SCAN response to a field in VASP, with no result, 3 runs: 102 to 257 s each on 16 vCPUs (AMD EPYC).", "r²SCAN+rVV10 elastic constants in VASP, 6 runs (100 atoms): 672 to 1,582 s each on 16 vCPUs (AMD EPYC, Intel Xeon).", "HSE06 levels in VASP, 4 runs (100 atoms): 213 to 407 s each on 16 vCPUs (AMD EPYC).", "r²SCAN optical spectrum in VASP, 4 runs (100 atoms): 475 to 1,407 s each on 16 vCPUs (AMD EPYC, Intel Xeon).", "r²SCAN response to a field in VASP (100 atoms): 1,444 s on 16 vCPUs (AMD EPYC).", "r²SCAN+rVV10 force constants in VASP (100 atoms): 468 s on 16 vCPUs (Intel Xeon)."]}